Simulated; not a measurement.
{"formula": "Zn3BeTe4", "space_group": "P-43m", "property": "surface energy and band edges", "of": {"face": "(1 1 0)", "terminations": ["Te, with 2 Zn at 0.09 Å beneath it as cut", "ZnBeTe2, with Te at 2.02 Å beneath it as cut"]}, "method": {"name": "r²SCAN+rVV10 on a slab, with HSE06 for the band edges that are marked so", "program": "dft", "known_error": "In our tests on ten faces, ionisation energies were on average 0.4 eV off in HSE06 and 0.8 in r²SCAN, and up to 1.1 and 1.7 too low (MgO), and seven faces' affinities 0.3 and 0.4 eV off on average, and up to 0.9 and 1.2; the surface energy is untested."}, "notes": ["The band edges are the crystal's own, and leave out the face's states in the gap, which either side may hold.", "The cut breaks 5.9 Zn–Te (2.63 Å) and 2.0 Be–Te (2.48 Å) bonds per nm², for the two new faces together.", "The slab's two sides differ, so its energy and stress are their means, and any pair of numbers is in the order of the terminations.", "The slab is bare and stoichiometric. A learned potential (PET-OMat) chose its cut and starting positions, from which r²SCAN+rVV10 relaxed it, with its middle held. A reconstruction may have been missed.", "The remaining notes are on the crystal's structure and ground state.", "The gap in r²SCAN+rVV10 is typically 20 to 30% too narrow, by our tests.", "With spin–orbit coupling a gap in r²SCAN+rVV10 is usually too narrow, so it needn't be nearer the real one than the gap without."], "values": {"mean_surface_energy_J_per_m2": 0.46, "ionisation_energy_eV": [5.36, 5.44], "electron_affinity_eV": [3.08, 3.16], "ionisation_energy_hse06_eV": [5.6, 5.69], "electron_affinity_hse06_eV": [2.82, 2.91], "empty_surface_states_below_conduction_bottom_eV": 0.16, "mean_tensile_surface_stress_averaged_over_directions_N_per_m": 0.3, "outer_atoms_move_out_from_slab_middle_A": [{"Te": 0.17}, {"Zn": -0.49, "Be": -0.53, "Te": 0.2}]}, "structure": {"cell": {"a": 5.972}, "sites": [["Zn", "3c", 0, 0.5, 0.5], ["Be", "1a", 0, 0, 0], ["Te", "4e", 0.2393, 0.2393, 0.2393]], "relaxed_in": "r²SCAN+rVV10", "starting_structure": "a calculated one, made by putting other elements into a structure from the Materials Project or the Crystallography Open Database and relaxing it with the learned potential PET-OMat", "slab": {"atoms": 40, "thickness_A": 21.1, "surface_cell": {"a": 5.97, "b": 8.45, "gamma": 90.0}}}, "ground_state": {"method": "r²SCAN+rVV10", "program": "dft", "energy_above_hull_meV_per_atom": 12, "magnetic_order": "none"}, "notes_on_the_results": {"notes": ["The values leave out spin–orbit coupling, which takes the crystal's gap from 2.29 to 2.01 eV, and can move both band edges."]}, "run_times": {"this_property": ["The learned potential PET-OMat, first guess at the structure, which DFT may not use (8 atoms): 7 s on 4 vCPUs (AMD EPYC).", "The learned potential PET-OMat, screening and relaxations of candidate slabs, 3 runs (at most 128 atoms): from 32 s (1 face) to 2.8 min (9 faces) on 16 vCPUs (Intel Xeon), summing to 4.0 min.", "r²SCAN+rVV10 single point, 8 runs (cell with vacuum): from 13 s (32 atoms, 3 k-points) to 52 s (48 atoms, 8 k-points) on 16 vCPUs (AMD EPYC), summing to 3.7 min.", "r²SCAN+rVV10 single point, 6 runs: from 9 s (8 atoms, 80 k-points) to 34 s (24 atoms, 16 k-points, cell with vacuum) on 4 vCPUs (AMD EPYC), summing to 2.0 min.", "r²SCAN+rVV10 relaxation in a fixed cell, 6 runs (cell with vacuum): from 13 s (32 atoms, 9 k-points, 2 steps) to 60 s (48 atoms, 6 k-points, 5 steps) on 16 vCPUs (AMD EPYC), summing to 3.3 min.", "r²SCAN+rVV10 single point with band energies, 3 runs (cell with vacuum): from 35 s (32 atoms, 16 k-points, bands at 20 k-points) to 1.9 min (48 atoms, 8 k-points, bands at 22 k-points) on 16 vCPUs (AMD EPYC), summing to 3.7 min.", "r²SCAN+rVV10 single point with band energies, 2 runs (8 atoms, bands at 1 k-point): 7 s (54 k-points) and 7 s (32 k-points) on 4 vCPUs (AMD EPYC).", "HSE06 single point (8 atoms, 54 k-points): 11 s on 16 vCPUs (Intel Xeon).", "HSE06 single point, 3 runs (cell with vacuum): from 4.2 min (24 atoms, 9 k-points) to 8.2 min (24 atoms, 6 k-points) on 16 vCPUs (AMD EPYC), summing to 18 min.", "Together these used 9.0 vCPU-hours.", "These runs were for 3 cuts of its faces together."]}}